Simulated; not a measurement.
{"subject": "Diffusion of one C adatom on bare cubic TaN(100), distorted", "series": ["Adatoms on bare cubic TaN(100), distorted, in which the adatom changes", "C adatoms on bare faces of compounds and semiconductors, in which the substrate changes"], "substrate": "The cell has Ta₄₈N₄₈ and one adatom, in 12.41 × 12.41 Å at 90°, and is 20.4 Å high. The slab was cut from the bulk crystal, with 3 atomic layers. The lowest is held at the bulk's places. The best arrangements from annealing with the learned potential PET-MAD-S were at most 0.01 eV lower in DFT. Its lattice constants are r²SCAN+rVV10's. Real cubic TaN has vacancies. This perfect, thin slab distorts, which in r²SCAN+rVV10 lifts one top N in four and lowers the energy by about 0.17 eV for each top Ta. That pattern is this cell's, not a measured one, and another functional or an adsorbate can change it. The clean slab was relaxed in each semilocal method, also from one random shake, which found nothing lower by over 0.02 eV.", "method": {"rev-vdW-DF2": "Plane-wave PAW in the DFT code, with a cutoff of 510 eV (the middle of a smooth one), 3 × 3 k-points centred on Γ, Gaussian smearing of 0.15 eV extrapolated to zero, and a dipole correction. Sites and saddles were run without spin, unless a test of each found a lower magnetic state. Each site and saddle is converged to 0.03 eV/Å on DFT's own forces, and each saddle's DFT curvature along its path is negative or nearly zero, unless a doubt says otherwise. Forces had an SCF tolerance of 1e-6 eV an atom, which is looser than the default. Each energy had the default, and the program's search for lower electronic states. In a magnetic slab that search keeps the order of the slab's moments.", "r²SCAN+rVV10": "Converged in the same way in the same cell, with a cutoff of 510 eV. Its points began at rev-vdW-DF2's, and it had no search of its own for other sites or paths.", "RPBE": "Converged in the same way in the same cell, with a cutoff of 510 eV. Its points began at rev-vdW-DF2's, and it had no search of its own for other sites or paths.", "search": "The learned potential PET-MAD-S v1.6.0 and then PET-OMat-S v1.0.0, corrected to this case's 127 rev-vdW-DF2 points, proposed the structures. From 21 unlike places it found 17 sites and traced 33 paths between sites. Exchange with the surface's atoms isn't covered. Every energy here is DFT's, but which sites a saddle joins, and the stability of each point in other directions, rest on that corrected potential.", "left_out": "The energies have no zero-point or thermal part, and no spin–orbit coupling. The cell is neutral, and the surface has no defects but those named."}, "known_errors": ["Against 87 measured barriers on flat faces, mostly of metals, r²SCAN+rVV10's median error is 26% (0.08 eV), more often too high than too low, which misses our mark of 20%. Between cases that share an adatom or a substrate and differ by over 0.1 eV, it has the right order in 169 of 186 pairs, with a mean error of 47% of the mean difference. The measurements have errors too, and those of different laboratories sometimes differ severalfold. Only 9 of them aren't on metals (Ge(001), Si(001), TiO2(110), graphene), and there the median error is 31% (0.09 eV), or 26% in PBEsol.", "Against 26 measured adsorption energies of metal atoms, nearly all on metals, r²SCAN+rVV10's median error is 26% (0.53 eV; always guessing the measured median gives 15%), and it binds too strongly in 21. That misses our mark of 10%.", "A harder search from other starts, begun on another potential, was made for 19 random cases of this sort (4 slower ones, on the less symmetric faces above all, had not ended, and may do worse). It changed 1 of 18 barriers by over 0.03 eV (+0.12 eV), and 3 more had a value in only one of the searches. Rearranged structures are only met by chance, and it met one over 0.1 eV below the usual search's lowest in 4 of those cases. In one its lowest site was 0.1 eV (3%) lower.", "Thicker or wider slabs of this sort weren't tried with an adatom."], "meanings": "An adsorption energy is from the clean slab and the free atom, and is negative where the atom binds. A barrier for hopping is the highest saddle on the lowest route that was found from the adatom's lowest site to a copy of it, less that site's energy. A structure counts as rearranged, and not as a site, if an atom of the slab has left its place, or if the adatom lies over 2 Å below where it would touch the slab from above (by covalent radii).", "doubts": ["Some of these results are doubtful; see the notes after them."], "energies_eV": {"barrier for hopping, in the easiest direction": {"rev-vdW-DF2": 2.119, "r²SCAN+rVV10": 2.076, "RPBE": 2.299}, "barrier for hopping, in any other direction": {"rev-vdW-DF2": 2.169, "r²SCAN+rVV10": 2.264, "RPBE": 2.306}, "adsorption energy": {"rev-vdW-DF2": -7.208, "r²SCAN+rVV10": -7.297, "RPBE": -6.931}, "adsorption energy in the rearranged structure": {"rev-vdW-DF2": -7.311}}, "agreement_between_methods": ["The barrier for hopping spans 0.223 eV among these 3 methods, or 10% of their mean size.", "The adsorption energy spans 0.366 eV among these 3 methods, or 5% of their mean size.", "They agree on the sign of each energy that more than one of them gives."], "routes_in_rev-vdW-DF2": {"barrier for hopping, in the easiest direction": "On the corrected potential the route has 13 moves, of 0.4, 2.0, 0.6, 0.8, 1.0, 1.3, 1.0, 1.3, 1.0, 0.8, 0.6, 2.0 and 0.4 Å, and advances by (0.0, -6.2) Å.", "barrier for hopping, in any other direction": "On the corrected potential the route has 23 moves, of 0.4, 2.0, 0.6, 0.8, 1.0, 1.3, 0.8, 0.6, 2.0, 0.4, 0.7, 2.3, 1.9, 0.6, 0.7, 0.9, 0.7, 0.7, 0.6, 1.9, 2.3, 0.7 and 0.3 Å, and advances by (12.4, -6.2) Å."}, "sites_and_saddles_in_rev-vdW-DF2": {"lowest site": {"nearest_neighbours_A": "1 N at 1.38, 2 Ta at 2.17, 2 Ta at 2.36", "height_over_the_clean_slab's_outermost_atom_A": 0.34, "most_displaced_atom_of_the_slab": "N, by 1.37 Å, with its neighbours 1 C at 1.38, 2 Ta at 2.08 Å", "adatom's_Bader_charge_e": -0.68, "adatom's_Hirshfeld_moment_muB": 0.0, "change_in_the_work_function_eV": 0.18, "atoms_around_the_adatom_A": "C 0.00 0.00 0.00; N -1.21 0.00 0.66; Ta 1.34 -1.49 -0.83; Ta 1.34 1.49 -0.83; Ta -1.69 -1.47 -0.73; Ta -1.69 1.47 -0.73; Ta -0.19 0.00 -2.77; N 2.95 0.00 -0.70; N -0.20 -3.10 -0.50; N -0.20 3.10 -0.50; N -3.44 0.00 -0.76; N 1.30 -1.69 -2.96; N 1.30 1.69 -2.96; N -1.83 -1.41 -2.95; N -1.83 1.41 -2.95; Ta 2.74 0.00 -2.95"}, "saddle of the hop in the easiest direction": {"energy_over_the_lowest_site_eV": 2.119, "nearest_neighbours_A": "2 Ta at 2.02", "height_over_the_clean_slab's_outermost_atom_A": 1.04, "most_displaced_atom_of_the_slab": "N, by 0.30 Å", "adatom's_Bader_charge_e": -0.92, "adatom's_Hirshfeld_moment_muB": 0.0, "change_in_the_work_function_eV": 0.25, "adatom's_rough_share_of_the_motion_along_the_path": 0.65, "atoms_around_the_adatom_A": "C 0.00 0.00 0.00; Ta -1.45 0.20 -1.39; Ta 1.46 0.19 -1.39; N -0.01 -1.64 -1.41; N 0.02 2.02 -1.45; N -3.07 -1.33 -1.28; N 3.10 -1.32 -1.29; Ta 1.66 -2.98 -1.56; Ta 0.14 -1.26 -3.54; N 3.08 1.74 -1.29; N -3.08 1.73 -1.30; Ta -1.64 -3.03 -1.56; Ta -0.13 1.70 -3.59; N -1.62 0.04 -3.68; N 1.63 0.39 -3.69; Ta -1.63 3.38 -1.57; Ta 1.65 3.43 -1.56"}, "saddle of the hop in another direction": {"energy_over_the_lowest_site_eV": 2.169, "nearest_neighbours_A": "2 Ta at 2.02", "height_over_the_clean_slab's_outermost_atom_A": 1.07, "most_displaced_atom_of_the_slab": "N, by 0.39 Å", "adatom's_Bader_charge_e": -0.89, "adatom's_Hirshfeld_moment_muB": 0.0, "change_in_the_work_function_eV": 0.24, "adatom's_rough_share_of_the_motion_along_the_path": 0.89, "atoms_around_the_adatom_A": "C 0.00 0.00 0.00; Ta -1.45 -0.03 -1.41; Ta 1.45 0.00 -1.41; N -0.04 1.78 -1.36; N 0.03 -1.81 -1.36; N 3.07 1.54 -1.41; N -3.07 -1.57 -1.39; N -3.11 1.53 -1.43; N 3.09 -1.58 -1.42; Ta 0.12 1.47 -3.54; Ta 1.53 3.17 -1.59; Ta -0.13 -1.52 -3.55; Ta -1.52 -3.22 -1.59; Ta -1.54 3.26 -1.58; Ta 1.50 -3.31 -1.58; N 1.58 -0.20 -3.71; N -1.59 0.16 -3.71"}, "other site 1": {"energy_over_the_lowest_site_eV": 0.043, "nearest_neighbours_A": "1 N at 1.38, 2 Ta at 2.17, 1 Ta at 2.37, 1 Ta at 2.39", "height_over_the_clean_slab's_outermost_atom_A": 0.29, "most_displaced_atom_of_the_slab": "N, by 1.37 Å, with its neighbours 1 C at 1.38, 2 Ta at 2.07 Å", "adatom's_Bader_charge_e": -0.7, "adatom's_Hirshfeld_moment_muB": 0.0, "change_in_the_work_function_eV": 0.17, "atoms_around_the_adatom_A": "C 0.00 0.00 0.00; N -0.01 1.21 0.66; Ta -1.48 -1.38 -0.78; Ta 1.51 -1.35 -0.77; Ta 1.48 1.72 -0.67; Ta -1.47 1.74 -0.70; Ta 0.11 0.24 -2.72; N 0.03 -2.94 -0.49; N -3.10 0.22 -0.55; N 3.11 0.22 -0.53; N -1.55 -1.17 -2.91; N 0.02 3.44 -0.64; N 1.55 -1.49 -2.90; N -1.57 1.61 -2.91; N 1.58 1.94 -2.90; Ta -0.12 -2.89 -2.84; Ta 2.94 0.22 -2.83"}, "other site 2": {"energy_over_the_lowest_site_eV": 2.104, "nearest_neighbours_A": "2 Ta at 2.01", "height_over_the_clean_slab's_outermost_atom_A": 1.1, "most_displaced_atom_of_the_slab": "N, by 0.31 Å", "adatom's_Bader_charge_e": -0.98, "adatom's_Hirshfeld_moment_muB": 0.0, "change_in_the_work_function_eV": 0.27, "atoms_around_the_adatom_A": "C 0.00 0.00 0.00; Ta 1.44 0.00 -1.40; Ta -1.44 0.01 -1.40; N -0.02 -1.84 -1.52; N 0.02 1.85 -1.52; N -3.07 -1.53 -1.34; N 3.07 1.54 -1.34; N 3.08 -1.52 -1.35; N -3.08 1.53 -1.35; Ta 0.13 -1.46 -3.62; Ta -0.12 1.47 -3.62; Ta 1.65 -3.17 -1.62; Ta -1.65 3.18 -1.62; Ta -1.65 -3.23 -1.62; Ta 1.65 3.24 -1.62; N -1.63 -0.17 -3.73; N 1.64 0.18 -3.73"}, "rearranged structure": {"energy_over_the_lowest_site_eV": -0.103, "nearest_neighbours_A": "1 N at 1.38, 2 Ta at 2.17, 2 Ta at 2.38", "height_over_the_clean_slab's_outermost_atom_A": 0.31, "most_displaced_atom_of_the_slab": "N, by 1.49 Å, with its neighbours 1 C at 1.38, 2 Ta at 2.06 Å", "adatom's_Bader_charge_e": -0.71, "adatom's_Hirshfeld_moment_muB": 0.0, "change_in_the_work_function_eV": 0.16, "atoms_around_the_adatom_A": "C 0.00 0.00 0.00; N -1.22 0.00 0.65; Ta 1.31 -1.54 -0.80; Ta 1.31 1.53 -0.80; Ta -1.73 -1.49 -0.68; Ta -1.73 1.49 -0.68; Ta -0.33 0.00 -2.73; N 2.95 0.00 -0.68; N -0.27 -3.10 -0.44; N -0.27 3.10 -0.44; N 1.35 -1.38 -2.93; N 1.35 1.38 -2.93; N -3.46 0.00 -0.75; N -1.77 -1.70 -2.92; N -1.77 1.70 -2.92; Ta -0.11 -3.09 -2.81; Ta -0.11 3.09 -2.81"}}, "clean_surface": {"work_function_eV": {"rev-vdW-DF2": 3.69, "r²SCAN+rVV10": 3.33, "RPBE": 3.24}, "top_layer's_d_band_centre_from_the_Fermi_level_eV": {"rev-vdW-DF2": {"Ta": 0.46}}, "largest_Hirshfeld_moment_of_an_atom_muB": {"rev-vdW-DF2": 0.0, "r²SCAN+rVV10": 0.34, "RPBE": 0.0}}, "free_atom": {"moment_muB": {"rev-vdW-DF2": 2.0, "r²SCAN+rVV10": 2.0, "RPBE": 2.0}}, "notes_on_the_results": {"doubts": ["The search met a structure in which the atom has gone beneath the surface, or displaced or reacted with its atoms, and which is 0.10 eV lower in rev-vdW-DF2. So any barriers are those of a metastable adatom, and the barrier to that structure, which wasn't calculated, may be lower.", "In rev-vdW-DF2 a path between sites that is lower than the hop leads down into a rearranged structure, on the corrected potential. It wasn't counted as a hop, so the atom may well sink or react before it hops, and no rates are given.", "The clean slab is magnetic in r²SCAN+rVV10 (up to 0.34 μB on an atom), but not in rev-vdW-DF2 and RPBE. That magnetism may be an error of the functional, which its values then carry."]}, "run_times": ["r²SCAN+rVV10 relaxation of a clean slab (96 atoms): 7,028 s on 16 vCPUs (AMD EPYC).", "rev-vdW-DF2 relaxation of a clean slab, 2 runs (96 atoms): 578 to 790 s each on 16 vCPUs (AMD EPYC).", "search for sites and paths on the learned potential PET-MAD-S v1.6.0 (97 atoms): 1,261 s on 8 vCPUs (AMD EPYC).", "rev-vdW-DF2 single points that steer the search in the DFT code, 13 runs (97 atoms): 150 to 1,171 s each on 16 vCPUs (AMD EPYC, AMD EPYC 9755, Intel Xeon, Intel Xeon 6975P-C).", "search for sites and paths on the learned potential PET-OMat-S v1.0.0, corrected to the DFT points so far, 7 runs (97 atoms): 446 to 1,958 s each on 16 vCPUs (AMD EPYC, Intel Xeon).", "rev-vdW-DF2 points that settle a minimum, and its search for lower states, in the DFT code, 6 runs (97 atoms): 1,046 to 4,914 s each on 16 vCPUs (AMD EPYC, Intel Xeon, Intel Xeon 6975P-C).", "rev-vdW-DF2 points that settle a saddle, and its search for lower states, in the DFT code, 6 runs (97 atoms): 959 to 3,377 s each on 16 vCPUs (AMD EPYC, AMD EPYC 9755, Intel Xeon, Intel Xeon 6975P-C).", "rev-vdW-DF2 single point of a clean slab, with the search for lower states, in the DFT code (96 atoms): 542 s on 16 vCPUs (AMD EPYC).", "rev-vdW-DF2 states of a free atom in the DFT code (1 atoms): 228 s on 8 vCPUs (AMD EPYC 9755).", "rev-vdW-DF2 single points for the adatom's vibrations in the DFT code, 3 runs (97 atoms): 391 to 875 s each on 16 vCPUs (AMD EPYC, Intel Xeon).", "r²SCAN+rVV10 single point of a clean slab, with the search for lower states, in the DFT code (96 atoms): 1,114 s on 32 vCPUs (AMD EPYC).", "r²SCAN+rVV10 states of a free atom in the DFT code (1 atoms): 70 s on 8 vCPUs (Intel Xeon).", "r²SCAN+rVV10 points that settle a minimum, and its search for lower states, in the DFT code, 2 runs (97 atoms): 1,975 to 8,666 s each on 32 vCPUs (AMD EPYC, Intel Xeon).", "r²SCAN+rVV10 points that settle a saddle, and its search for lower states, in the DFT code, 3 runs (97 atoms): 2,310 to 3,531 s each on 32 vCPUs (AMD EPYC).", "RPBE relaxation of a clean slab, 2 runs (96 atoms): 728 to 980 s each on 16 vCPUs (AMD EPYC).", "RPBE single point of a clean slab, with the search for lower states, in the DFT code (96 atoms): 894 s on 16 vCPUs (AMD EPYC).", "RPBE states of a free atom in the DFT code (1 atoms): 128 s on 8 vCPUs (AMD EPYC 9755).", "RPBE points that settle a minimum, and its search for lower states, in the DFT code (97 atoms): 5,680 s on 16 vCPUs (Intel Xeon).", "RPBE points that settle a saddle, and its search for lower states, in the DFT code, 2 runs (97 atoms): 2,589 to 3,502 s each on 16 vCPUs (AMD EPYC, Intel Xeon).", "convergence of a site or saddle in the DFT code, with no result as it ran out of memory, 2 runs: 1,458 to 1,775 s each on 16 vCPUs (AMD EPYC, Intel Xeon).", "RPBE points that settle a saddle, and its search for lower states, in the DFT code (97 atoms): 1,517 s on 32 vCPUs (AMD EPYC).", "RPBE points that settle a minimum, and its search for lower states, in the DFT code (97 atoms): 1,116 s on 32 vCPUs (AMD EPYC)."]}